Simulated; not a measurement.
{"property": "capture of carriers at a defect's level", "host": "wurtzite GaN", "formula": "GaN", "space_group": "P6_3mc", "defect": "Be on a site of Ga next to a vacancy of Ga", "symbol": "Be_Ga–v_Ga", "level": "(-1/-2)", "series": ["Capture at the levels of Be_Ga–v_Ga in wurtzite GaN", "Capture at the (-1/-2) level of Be_Ga in wurtzite GaN, alone and with a neighbouring defect", "Capture at the (-1/-2) level of v_Ga in wurtzite GaN, alone and with a neighbouring defect"], "method": "Every value is calculated by DFT, and not measured, in our plane-wave PAW DFT code. Each is under its method's name: the screened hybrid HSE06; DD-r²SCAN, which is r²SCAN with a share of 1/ε∞ = 0.184 of unscreened exact exchange; the middle-range hybrid HISS; or plain r²SCAN, whose gap is too narrow. The cell has 156 sites, on r²SCAN's lattice, with one mean-value k-point and smooth cutoffs centred on 480 eV (HSE06 and HISS) and 510 eV (DD-r²SCAN and r²SCAN). Each charge's start came from a search of many sites, shapes and spins in r²SCAN and HSE06, on an earlier build. HSE06 relaxed those starts. To find two states that a downhill path joins, one charge's structure is then given the other charge and relaxed. Each method relaxed both states at those spins, and followed each along the line through the minima, with closed shells kept unpolarised. Lower electronic states were searched for at both minima's structures, and not at the other points. The points take a looser SCF tolerance than the default, which moved a test's energy by under 0.2 meV. Where the carrier leaves its orbital on the defect, the difference of the two curves is extended as a straight line. Levels have Kumagai and Oba's correction (Phys. Rev. B 89, 195205), and count from that method's own band edges. The ions beyond the cell are added, as a second vibration that a point charge displaces, to the relaxation energies, Huang–Rhys factors, light, barriers and cross-sections. Cross-sections follow Alkauskas, Yan and Van de Walle (Phys. Rev. B 90, 075202), on each method's anharmonic curves. All take HSE06's electron–phonon coupling with the bands within 26 meV of the edge, uncorrected for the cell's charge, and a point charge's Sommerfeld factor at HSE06's harmonic mean mass. That analysis is by our own code. There is no spin–orbit coupling, dispersion term, vibrational entropy or narrowing of the gap by vibrations.", "lab_check": {"result": "This kind missed most of the marks that were set before it was compared with measurements. Only its levels passed. The figures are HSE06's, mostly for Si, Ge and GaN, and no gate oxide or silicon nitride was checked.", "levels": "Passed in HSE06 and DD-r²SCAN, and missed in the other two. 55 of 57 were found, and missed by 0.13 eV on average (10% of the gap), and by up to 0.67. DD-r²SCAN's missed by 0.13, HISS's by 0.18 and r²SCAN's by 0.28. Differences within a host missed by 0.14 eV, which is 90% of their mean size, though those over 0.2 eV had the right sign in 93% of pairs. The only three in oxides (Ga₂O₃ and ZnO) were all about 0.4 eV too shallow (34 to 71% of their depth). HSE06's gaps of GaN and AlN are 8% too narrow, and the other hybrids' 5 to 16% too wide. Oxides' gaps may be further off.", "relaxation_energies": "Missed. 20 were too large by 0.17 eV on average (53% of the measured mean), as an offset and not a factor, and the other hybrids' were larger still. In GaN about 0.07 eV of that comes from how the measured ones are defined. Changes within a host were good to 28%, and those over 0.1 eV had the right sign in 96% of pairs. Ten phonon energies were 37% too low, largely as they leave out the ions beyond the cell.", "light": "Missed. All 16 energies were too low, by 0.45 eV on average (17%; DD-r²SCAN's missed by 12% and HISS's by 11%) and by up to 1.3 in ZnO, though changes over 0.2 eV within a host all had the right sign. Ten widths in GaN were within 11% on average, but their order was unreliable.", "cross_sections": "Missed badly. 30 of 44 got a value. The 16 that release under three times their relaxation energy were off by a median factor of 10, and by up to 10⁵. The other 14 were off by a median factor of about 6,000, and by up to 10¹⁰ or more, nearly all too low, as were all 7 at attractive centres.", "barriers": "Missed. The cross-sections' own had a value for only 11, which missed by 0.02 eV on average, or as much as their size. Of the 16 classical barriers on the curves, 8 were under 0.1 eV, and the rest were 0.12 to 2.3 eV. So a high barrier or a small cross-section here doesn't show that the real capture is slow."}, "known_error": "A random sample, of 69 levels of 25 defects, was repeated in HSE06 in a cell about twice as large, at one k-point. In gaps over 2 eV the levels moved by 0.3% of the gap on average, the relaxation energies by 1.5% of their mean and the barriers by 5% of theirs. In narrower gaps those were 1.3%, 7% and 27%, the last mostly in a few cases. Cross-sections typically moved under twofold, but at worst by over 10⁵ (in Ge). By the later, fuller set of those repeats, about one in nine distances between the minima, and one in seven Huang–Rhys factors, moved by 10% or more. Searching 26 crossings in all coordinates changed their barriers by about 20% of their mean, and lowered 5 by over 0.1 eV. In a small cell, VASP's HSE06 repeated 172 sums of the two relaxation energies to 0.3% of their mean in the wider gaps, and to 0.5% in the narrower. In one more it ended in another electronic state, and was 55% higher. A barrier that rests on an extended curve is rough. Searching 61 defects again, with three times the random moves, found a lower state at 7 of their 183 stable charges (4%).", "definitions": "Q is the mass-weighted distance along the straight line from the higher charge's minimum (x = 0) to the lower's (x = 1). A charge's relaxation energy is its energy at the other's structure above its own minimum. Its phonon energy is from the cell's curvature along Q about that minimum, and its Huang–Rhys factor counts the phonons in its relaxation. A barrier on the curves is the least classical energy at which the two states meet, with the carrier at its band's edge. Tunnelling or a crossing off the line can make a real activation energy far lower, and a repulsive centre's field adds to it. Marcus's is (released − λ)²/4λ, for the mean relaxation energy λ, where the two are within twofold. A capture is inverted if it releases more than the final charge's relaxation energy. Light's energies are vertical ones, between the level and that band's edge. They're given where they lie in the gap and both charges keep the carrier on the defect, and don't show that it glows. A width is at half height, for a Gaussian. It takes one vibration along the line for all those in the cell, and so is narrower than they would give wherever soft and stiff ones both take part. A cross-section is for direct capture by many phonons alone, into one final structure, and is the coefficient over √(3kT/m), with the density-of-states mass. It leaves out capture through excited or hydrogen-like states, other vibrations, Auger capture and light, so a real one can be far larger. The carrier is taken to be in its band, though many oxides trap holes by themselves. A host's atom between the sites, with an empty site beside it, has sometimes just swung aside by about 1 Å, with its bonds whole. A small v is a vacancy.", "notes_with_values_in_HSE06_unless_they_name_another_method": ["Some of these results are doubtful; see the notes after them."], "band_gap_eV": {"HSE06": 3.21, "DD-r²SCAN": 3.69, "HISS": 4.06, "r²SCAN": 2.36}, "level_above_valence_band_eV": {"HSE06": 1.74, "DD-r²SCAN": 2.03, "HISS": 2.19, "r²SCAN": 1.26}, "distance_between_the_minima_u½Å": {"HSE06": 1.7, "DD-r²SCAN": 1.74, "HISS": 1.81, "r²SCAN": 1.32}, "longest_move_of_an_atom_Å": {"HSE06": 0.13, "DD-r²SCAN": 0.13, "HISS": 0.12, "r²SCAN": 0.08}, "part_of_each_relaxation_energy_from_ions_beyond_the_cell_eV": 0.14, "states": [{"charge": -1, "net_spin_μB": 3, "structure_in_HSE06": "One Be lies on a 4-fold site of Ga, with 4 N at 1.76 to 1.82 Å. A 4-fold site of Ga is empty, 3.25 Å from the Be.", "relaxation_energy_eV": {"HSE06": 0.5, "DD-r²SCAN": 0.56, "HISS": 0.69, "r²SCAN": 0.37}, "phonon_energy_meV": {"HSE06": 34, "DD-r²SCAN": 35, "HISS": 37, "r²SCAN": 32}, "Huang_Rhys_factor": {"HSE06": 12.0, "DD-r²SCAN": 13.0, "HISS": 16.0, "r²SCAN": 8.6}}, {"charge": -2, "net_spin_μB": 2, "structure_in_HSE06": "One Be lies on a 4-fold site of Ga, with 4 N at 1.76 to 1.83 Å. A 4-fold site of Ga is empty, 3.24 Å from the Be.", "relaxation_energy_eV": {"HSE06": 0.5, "DD-r²SCAN": 0.58, "HISS": 0.72, "r²SCAN": 0.35}, "phonon_energy_meV": {"HSE06": 36, "DD-r²SCAN": 37, "HISS": 40, "r²SCAN": 34}, "Huang_Rhys_factor": {"HSE06": 11.0, "DD-r²SCAN": 13.0, "HISS": 16.0, "r²SCAN": 7.6}}], "electron_capture": {"reaction": "Be_Ga–v_Ga(-1) + e⁻ → Be_Ga–v_Ga(-2)", "centre": "repulsive", "energy_released_eV": {"HSE06": 1.47, "DD-r²SCAN": 1.66, "HISS": 1.87, "r²SCAN": 1.11}, "barrier_rests_on_an_extended_curve_in": "DD-r²SCAN, HISS and r²SCAN", "barrier_on_the_curves_eV": {"HSE06": "not found, as the level stops moving"}, "Marcus's_barrier_eV": {"HSE06": 0.47, "DD-r²SCAN": 0.52, "HISS": 0.48, "r²SCAN": 0.39}, "emitted_light_eV": {"HSE06": 0.97, "DD-r²SCAN": 1.08, "HISS": 1.15, "r²SCAN": 0.76}, "its_width_at_0_K_eV": {"HSE06": 0.31, "HISS": 0.44, "r²SCAN": 0.31}, "absorbed_light_that_frees_the_carrier_eV": {"HSE06": 1.98, "DD-r²SCAN": 2.22, "HISS": 2.57, "r²SCAN": 1.48}, "direct_multiphonon_cross_section_at_300_K_cm²": {"DD-r²SCAN": 1.5e-24, "HISS": 1e-24, "r²SCAN": 5.9e-24}, "its_range_among_the_hybrids_in_decades": 0.2, "in_HSE06": {"coupling_eV_per_u½Å": 0.0004, "coupling_taken_at": "Be_Ga–v_Ga(-2)", "Sommerfeld_factor_at_300_K": 0.034}}, "hole_capture": {"reaction": "Be_Ga–v_Ga(-2) + h⁺ → Be_Ga–v_Ga(-1)", "centre": "attractive", "energy_released_eV": {"HSE06": 1.74, "DD-r²SCAN": 2.03, "HISS": 2.19, "r²SCAN": 1.26}, "barrier_rests_on_an_extended_curve_in": "HSE06, DD-r²SCAN, HISS and r²SCAN", "barrier_on_the_curves_eV": {"HSE06": "1.1 to 1.7, by where the extension begins"}, "Marcus's_barrier_eV": {"HSE06": 0.76, "DD-r²SCAN": 0.94, "HISS": 0.77, "r²SCAN": 0.56}, "emitted_light_eV": {"HSE06": 1.24, "DD-r²SCAN": 1.47, "HISS": 1.49, "r²SCAN": 0.89}, "its_width_at_0_K_eV": {"HSE06": 0.34, "DD-r²SCAN": 0.36, "HISS": 0.42, "r²SCAN": 0.34}, "absorbed_light_that_frees_the_carrier_eV": {"HSE06": 2.24, "DD-r²SCAN": 2.61, "HISS": 2.91, "r²SCAN": 1.61}, "doubts_on_the_cross_section": "An attractive centre often captures much faster through its hydrogen-like states.", "direct_multiphonon_cross_section_at_300_K_cm²": {"DD-r²SCAN": 1.8e-22, "HISS": 4.7e-21, "r²SCAN": 4.7e-18}, "its_range_among_the_hybrids_in_decades": 1.4, "in_HSE06": {"coupling_eV_per_u½Å": 0.019, "coupling_taken_at": "Be_Ga–v_Ga(-1)", "Sommerfeld_factor_at_300_K": 23.0}}, "agreement_between_methods": {"the_level_lies": {"in the gap's upper half": "HSE06, DD-r²SCAN, HISS and r²SCAN"}, "the_lower_barrier_on_the_curves_is": {"the electron's": "DD-r²SCAN, HISS and r²SCAN"}, "the_electron's_capture_is": {"inverted": "HSE06, DD-r²SCAN, HISS and r²SCAN"}, "the_hole's_capture_is": {"inverted": "HSE06, DD-r²SCAN, HISS and r²SCAN"}, "range_of_λ_among_the_hybrids_as_percent_of_its_mean": 35}, "atoms_in_HSE06": {"orbital_that_takes_the_carrier": "By Löwdin's projections at x = 0.5 and one k-point, which can make like atoms differ, it has 56% on N6 (mostly p) and 16% on N5 (mostly p), and 4% on the half of the atoms that is furthest from the defect.", "bonds_and_near_distances_that_change_most_Å_from_-1_to_-2": ["N6–N7 3.576 → 3.475", "N1–N6 3.618 → 3.525", "Ga1–N6 1.933 → 1.857", "N6–Ga3 1.922 → 1.855", "Ga2–N6 1.933 → 1.866", "N7–N5 3.427 → 3.481", "Ga2–N8 1.925 → 1.961", "Ga1–N10 1.981 → 2.017", "Ga2–N9 1.948 → 1.983"], "shortest_distances_between_a_vacancy's_neighbours_Å": ["N–N 3.45 → 3.41 (3.18 in the perfect crystal)", "N–N 3.43 → 3.48 (3.18 in the perfect crystal)", "N–N 3.58 → 3.47 (3.18 in the perfect crystal)", "N–N 3.62 → 3.52 (3.18 in the perfect crystal)", "N–N 3.60 → 3.62 (3.18 in the perfect crystal)", "N–N 3.62 → 3.67 (3.18 in the perfect crystal)"], "columns": "atom | place at x = 0, in Å from the defect's middle | move to x = 1, in Å | moments at x = 0 and 1, in μB | Bader charges likewise", "nearest_atoms": ["Be1 | -0.80 -1.41 0.01 | 0.01 0.00 -0.01 | 0.02 0.02 | 1.72 1.72", "N1 | -1.01 0.20 -0.68 | -0.01 -0.01 0.00 | 0.76 0.76 | -1.33 -1.33", "N2 | 0.69 -2.23 -0.61 | 0.01 0.00 0.00 | 0.00 0.00 | -1.80 -1.81", "N3 | -2.30 -2.23 -0.61 | 0.00 0.00 0.00 | 0.04 0.04 | -1.78 -1.78", "N5 | 0.81 3.32 -0.66 | -0.02 0.06 -0.01 | 0.15 0.04 | -1.60 -1.66", "N6 | 2.60 0.38 -0.72 | -0.10 0.05 0.06 | 0.74 0.05 | -1.23 -1.65", "N7 | 0.80 1.41 2.19 | 0.00 0.00 0.01 | 0.73 0.74 | -1.25 -1.23", "Ga1 | 2.31 -1.39 0.01 | 0.01 0.08 -0.03 | 0.03 0.00 | 1.69 1.68", "Ga2 | 2.38 0.50 -2.64 | 0.00 0.00 0.12 | 0.03 0.00 | 1.69 1.68", "Ga3 | 4.02 1.45 0.01 | -0.07 -0.06 -0.03 | 0.03 0.00 | 1.69 1.68", "N8 | 0.79 1.40 -3.23 | 0.01 0.00 0.00 | 0.01 0.01 | -1.67 -1.67", "N9 | 3.99 1.42 -3.25 | 0.00 0.00 0.01 | 0.01 0.00 | -1.69 -1.69", "N10 | 3.96 -2.26 -0.64 | 0.01 -0.03 0.01 | 0.04 0.00 | -1.68 -1.69"]}, "curves_in_HSE06": {"columns": "x | Q in u½Å | the cell's energy in eV above its own minimum, of Be_Ga–v_Ga(-1) | of Be_Ga–v_Ga(-2). Brackets mark a point that the curve leaves out, as one charge's electrons are changing their state there or before it, and a dash one that wasn't obtained.", "points": ["-2.55 | -4.32 | 2.586 | –", "-1.85 | -3.14 | 1.392 | (1.968)", "-1.21 | -2.05 | 0.598 | (1.125)", "-0.59 | -1.01 | 0.145 | 0.617", "0.00 | 0.00 | 0.000 | 0.359", "0.25 | 0.42 | 0.025 | 0.231", "0.50 | 0.85 | 0.098 | 0.108", "0.75 | 1.27 | 0.213 | 0.028", "1.00 | 1.70 | 0.359 | 0.000", "1.56 | 2.66 | 0.771 | 0.149", "2.13 | 3.61 | (1.364) | 0.606", "2.70 | 4.59 | – | 1.403", "3.30 | 5.61 | – | 2.600"]}, "host_crystal": {"primitive_cell_Å": ["3.1839 0.0000 0.0000", "-1.5920 2.7574 0.0000", "0.0000 0.0000 5.1846"], "supercell_matrix": [[3, -1, 1], [-2, -3, 2], [1, -2, -2]], "nearest_image_Å": 12.6, "means_over_directions_in_r²SCAN": {"optical_permittivity": 5.43, "static_permittivity": 9.95, "mean_longitudinal_optical_phonon_meV": 91}, "masses_of_one_band_and_valley_in_HSE06": {"electron": {"density_of_states": 0.2, "harmonic_mean": 0.2}, "hole": {"density_of_states": 1.4, "harmonic_mean": 0.51}}}, "notes_on_the_results": {"notes_with_values_in_HSE06_unless_they_name_another_method": ["In the search for starts Be_Ga–v_Ga(-1) had another spin within 0.1 eV, so its spin is undecided.", "This Be_Ga–v_Ga(-2) lies 0.03 eV above the lowest that was found at that charge. The level between the two charges' lowest states is at 1.71 eV from the valence band's edge.", "In HSE06 the level stops moving along the line before it reaches the conduction band. An excited state, which an extended curve may follow, or other motions could still take it there, so this doesn't show that electrons are captured slowly.", "In HSE06 the carrier moves to other atoms on the way to the conduction band, and the curves follow it. Its first orbital might still reach the band.", "In DD-r²SCAN the carrier changes its orbital on the defect between the minima. The curves keep to one orbital, so barriers beyond that change are less sure."]}, "run_times": ["HSE06 relaxation and search for lower electronic states in our DFT code, 3 runs (155 atoms): 24 to 40 s each on one H100.", "HSE06 in our DFT code: both charges' relaxations, the points of both curves, and the searches for lower electronic states (155 atoms): 236 s on one H100.", "HSE06 relaxation of the perfect supercell, and band edges in the primitive cell, in our DFT code (156 atoms): 19 s on one H200.", "HSE06 electron–phonon couplings with the band edges in our DFT code (155 atoms): 159 s on one H100.", "DD-r²SCAN in our DFT code: both charges' relaxations, the points of both curves, and the searches for lower electronic states (155 atoms): 276 s on one H100.", "DD-r²SCAN relaxation of the perfect supercell, and band edges in the primitive cell, in our DFT code (156 atoms): 17 s on one H200.", "HISS in our DFT code: both charges' relaxations, the points of both curves, and the searches for lower electronic states (155 atoms): 287 s on one H100.", "HISS relaxation of the perfect supercell, and band edges in the primitive cell, in our DFT code (156 atoms): 28 s on one H200.", "r²SCAN in our DFT code: both charges' relaxations, the points of both curves, and the searches for lower electronic states (155 atoms): 1,046 s on 32 vCPUs (AMD EPYC 9755).", "r²SCAN relaxation of the perfect supercell, and band edges in the primitive cell, in our DFT code (156 atoms): 12 s on one H200."]}